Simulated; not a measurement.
{"formula": "La2NiRh3Ge4", "space_group": "P-4m2", "property": "orbital make-up of the electronic states", "method": {"name": "r²SCAN, with Löwdin's projections of the states", "program": "our DFT code", "known_error": "In our tests on 61 crystals, our DFT code and VASP agreed within 0.05 eV on a centre and 1 point on a share nine times in ten, but another choice of orbitals often changes a share by 10 to 60% of itself, and typically moves a centre by 0.1 eV, or by 0.3 for an early metal's d and 0.7 for a metal's p."}, "notes": ["Our DFT code projects the states on free atoms' orbitals, made orthogonal by Löwdin's method, and our own script averages over energy, so counts and shares are approximate.", "A shell's centre is the mean energy of the middle 80% of its filled states, over all its element's atoms, and its marks are the means around their 10% and 90% points. Its count includes its share of the bonds, so a formally empty shell has one too.", "Energies are from the Fermi level, and states are counted down to −12 eV, or −17 for La 5d, Ge 4s and Ge 4p. A shell may have gaps between its marks, so its centre is a mean and needn't be a level. Weight in a distant band can pull a mark far out, and the centre too.", "Densities of states are of both spins, and are converged to about 5%, except beside narrow peaks and in dips. Those at the Fermi level are averaged over about 0.1 eV, so beside a steep edge they take in its tail.", "The rest of the states lies in shells that aren't named, such as most elements' outer s, or in no orbital, as between the atoms. Most metals' empty p shells aren't projected on, so their neighbours' counts and shares take in part of that weight.", "The d shell of La is wide enough to take in part of the neighbours' states, so its weight in the filled states and at the Fermi level can be too high.", "The f shell of La is empty in the free atom, so its count is mixed in from other states, and its weight in the filled states and at the Fermi level depends much on the projection."], "caution": "The crystal's structure or ground state is in some doubt; see the notes after the results.", "structure": {"cell": {"a": 4.299, "c": 9.954}, "sites": [["La", "2g", 0, 0.5, 0.2516], ["Ni", "1a", 0, 0, 0], ["Rh", "1b", 0.5, 0.5, 0], ["Rh", "2g", 0, 0.5, 0.6269], ["Ge", "1c", 0.5, 0.5, 0.5], ["Ge", "1d", 0, 0, 0.5], ["Ge", "2g", 0, 0.5, 0.876]], "relaxed_in": "r²SCAN", "starting_structure": "a calculated one from the Alexandria database"}, "values": {"filled_shells": {"La 5d": {"electrons_per_atom": 2.1, "centre_eV": -2.69, "lower_mark_eV": -8.1, "upper_mark_eV": -0.3}, "La 4f": {"electrons_per_atom": 0.2, "centre_eV": -1.86, "lower_mark_eV": -5.1, "upper_mark_eV": -0.2}, "Ni 3d": {"electrons_per_atom": 8.8, "centre_eV": -2.11, "lower_mark_eV": -3.4, "upper_mark_eV": -1.2}, "Rh 4d": {"electrons_per_atom": 8.4, "centre_eV": -2.74, "lower_mark_eV": -4.7, "upper_mark_eV": -1.1}, "Ge 4s": {"electrons_per_atom": 1.4, "centre_eV": -9.05, "lower_mark_eV": -10.3, "upper_mark_eV": -4.6}, "Ge 4p": {"electrons_per_atom": 2.8, "centre_eV": -3.32, "lower_mark_eV": -6.0, "upper_mark_eV": -0.6}}, "states_at_the_fermi_level_per_eV_per_atom": 0.6, "mean_states_per_eV_per_atom_in_ranges_from_the_fermi_level": {"−1.5 to 0 eV": 0.63, "−0.3 to 0 eV": 0.65, "0 to 0.3 eV": 0.64, "0 to 1.5 eV": 0.47}, "shares_at_the_fermi_level_percent": {"Ge 4p": 27, "Rh 4d": 27, "La 5d": 22, "Ni 3d": 12, "Ge 4s": 3, "La 4f": 3, "the rest": 6}, "states_at_the_fermi_level_per_eV_per_atom_of_its_element": {"La 5d": 0.67, "La 4f": 0.082, "Ni 3d": 0.7, "Rh 4d": 0.55, "Ge 4s": 0.042, "Ge 4p": 0.41}}, "ground_state": {"method": "r²SCAN", "program": "our DFT code", "energy_above_hull_meV_per_atom": 71, "magnetic_order": "antiferromagnetic", "kind_of_order_is_decided_in_this_method": false}, "notes_on_the_results": {"notes": ["Within 1.5 eV of the Fermi level the density of states, per eV and atom and averaged over about 0.1 eV, is highest (0.94) at the lower end of that range. Within 1.5 eV of the Fermi level it is lowest (0.32) at +1.35 eV.", "The remaining notes are on the crystal's structure and ground state.", "The magnetic order is undecided, since the lowest states are too close to rank with confidence. DFT often gives a metal weak moments that the real one lacks, so this one's may not be real."]}, "run_times": {"this_property": ["Our DFT code, r²SCAN single point with density of states (20 atoms, 192 k-points, 900-point k-mesh for the density of states, spin-polarised): 1.7 min on 16 vCPUs (AMD EPYC)."]}}